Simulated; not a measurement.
{"formula": "BaCuF5", "space_group": "Immm", "property": "large polarons", "method": {"name": "r²SCAN, by Fröhlich's model and Feynman's solution of it, from the band masses, the Born charges and the vibrations at Γ", "program": "dft", "known_error": "In our tests on six simple semiconductors and halides, the electrons' coupling lay within 20% of the value that follows from measurements in five (listed by Devreese, arXiv:cond-mat/0004497) and was half of it in CuCl (whose measured phonon we took from memory), and holes, edges of d or f bands and compounds of Pb, Bi or Po weren't tested."}, "notes": ["Masses are in electron masses, at the polar phonons' energy from each band edge, and α is the Fröhlich coupling. The model leaves out short-range forces, which can trap a carrier whatever its α.", "Here k is in the reciprocal vectors of the cell that is given."], "caution": "Some of these results are doubtful; see the notes after them.", "values": {"electron_frohlich_coupling": 12.8, "electron_polaron_binding_meV": null, "electron_polaron_mass_m_e": null, "hole_frohlich_coupling": null, "hole_polaron_binding_meV": null, "hole_polaron_mass_m_e": null, "mean_longitudinal_polar_phonon_meV": 30}, "structure": {"cell": {"a": 4.66, "b": 5.325, "c": 7.737}, "sites": [["Ba", "2a", 0, 0, 0], ["Cu", "2c", 0.5, 0.5, 0], ["F", "2d", 0.5, 0, 0.5], ["F", "8l", 0, 0.2389, 0.3419]], "relaxed_in": "r²SCAN", "starting_structure": "a calculated one from the Alexandria database"}, "ground_state": {"method": "r²SCAN", "program": "dft", "energy_above_hull_meV_per_atom": 73, "magnetic_order": "none"}, "notes_on_the_results": {"notes": ["ε∞ is 3.07 and ε₀ is 10.3, and 1/ε∞ − 1/ε₀, as a mean over directions, is 0.232. The longitudinal polar modes that screen most lie between 16 and 41 meV.", "Electrons, at the zone-boundary point k = (0, 0.5, 0.5): the conductivity mass is 4.0, and α uses ⟨√m⟩² = 5.4. Summed over the polar modes, α is 12.75, and with a mean phonon of 30 meV the length √(ħ/2mω) is 4.8 Å. The polaron is bound by 607 meV, and its mass is 6100. With the band's anisotropy, the coupling is taken to add to the polaron's mass as α = 17.44 would in a round band. By direction and band, the masses run from about 1.9 to 60 or more, so one mass stands for them only roughly. The polaron's binding and mass count as no value, since so strongly coupled a carrier may well trap itself and hop, which a large polaron's model doesn't describe.", "Holes, at the zone-boundary point k = (0.5, 0.5, 0): the conductivity mass is 2.0, and α uses ⟨√m⟩² = 5.4. Summed over the polar modes, α is 11.26, and with a mean phonon of 28 meV the length √(ħ/2mω) is 5.0 Å. The polaron is bound by 455 meV, and its mass is 7800. With the band's anisotropy, the coupling is taken to add to the polaron's mass as α = 21.62 would in a round band. By direction and band, the masses run from about 0.74 to 140 or more, so one mass stands for them only roughly. The polaron's binding and mass are unsure, since so strongly coupled a carrier may well trap itself and hop, which a large polaron's model doesn't describe. None of these numbers for the holes counts as a value, since in some directions their band turns back short of the energy at which its mass is fitted, which can make the conductivity mass several times too light.", "With so narrow a calculated gap, ε∞ and a light band's mass can be far off, and the polarons' values with them.", "The remaining notes are on the crystal's structure and ground state.", "Another structure of this formula, one built by analogy with a form of CuMgF₅, in space group P-1, lies 49 meV per atom below the crystal.", "In r²SCAN, a gap as narrow as this crystal's is often half the real one, or less."]}, "run_times": {"this_property": ["r²SCAN DFPT Γ-point phonons, permittivity and Born charges with their ground state (7 atoms, 384 k-points, further k-points of its own for the field's response): 40 s on 16 vCPUs (AMD EPYC).", "r²SCAN single point with band energies, 5 runs (7 atoms, 240 k-points): from 8 s (bands at 30 k-points) to 17 s (bands at 91 k-points) on 4 vCPUs (AMD EPYC), summing to 62 s.", "Together these used 15 vCPU-minutes."]}}